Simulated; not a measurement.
{"formula": "CsPdPu2S4", "space_group": "Cmcm", "property": "plasma frequency and Fermi velocity", "method": {"name": "r²SCAN", "program": "The DFT code and BoltzTraP2 26.3.1", "known_error": "In our tests on 28 metals, its plasma frequencies missed the measured ones by 13% in the median and were mostly too high, most of all in the magnets Fe and FeSn, at 1.7 and 2.6 times the measured."}, "notes": ["BoltzTraP2 interpolated the bands from 258 irreducible k-points. The sums over the Fermi surface are at 300 K, without spin–orbit coupling. The plasma frequency is Drude's, unscreened. All electrons are taken to have one mean free path λ, which isn't calculated. Correlations that make electrons heavier are left out.", "In reality an actinide's 5f bands are much changed by spin–orbit coupling and by correlation, which are left out, so these figures are only a rough guide wherever those bands reach the Fermi level.", "These are the figures of the magnetic order that is given, and can change much with that order.", "The remaining notes are on the crystal's structure and ground state.", "A partly filled 5f shell has several states in r²SCAN, and a calculation can end in one that is up to 0.1 eV per atom above the lowest, with another gap and another ranking of the magnetic orders. In our tests, r²SCAN's volumes for metals with moments on plutonium ran from 6% too small to 10% too large.", "The ground state's moments on plutonium are the spins alone, without the orbital moments that spin–orbit coupling brings. The real moments on plutonium, and their order, may be quite different, and in many such metals they vanish.", "DFT can miss strong correlation in the 5f bands of plutonium, so the real states at the Fermi level may be quite different.", "r²SCAN can give a metal moments that are too large, or that the real one lacks, and can choose the wrong order."], "caution": "Some of these results are doubtful; see the notes after them.", "structure": {"cell": {"a": 4.066, "b": 14.314, "c": 14.061}, "sites": [["Cs", "4c", 0, 0.1076, 0.25], ["Pd", "4c", 0, 0.8353, 0.25], ["Pu", "8f", 0, 0.3665, 0.0627], ["S", "4a", 0, 0, 0], ["S", "4c", 0, 0.422, 0.25], ["S", "8f", 0, 0.2577, 0.6016]], "relaxed_in": "r²SCAN", "starting_structure": "a calculated one from the Alexandria database"}, "values": {"plasma_frequency_eV": 1.07, "rms_fermi_velocity_1e5_m_per_s": 1.45, "resistivity_times_mean_free_path_1e-16_ohm_m2": 74.1, "lowest_plasma_frequency_eV": 0.19, "highest_plasma_frequency_eV": 1.72, "resistivity_times_mean_free_path_along_best_axis_1e-16_ohm_m2": 30.9, "resistivity_times_mean_free_path_along_worst_axis_1e-16_ohm_m2": null, "spin_polarisation_of_current_percent": 71}, "ground_state": {"method": "r²SCAN", "program": "dft", "energy_above_hull_meV_per_atom": 29, "magnetic_order": "ferrimagnetic", "kind_of_order_is_decided_in_this_method": false}, "notes_on_the_results": {"notes": ["The plasma frequency is 1.72 eV along a, 0.67 along c and 0.19 along b, with a root mean square of 1.07.", "The resistivity times λ is 30.9 × 10⁻¹⁶ Ω m² along a, 136 along c and 1300 along b, with a harmonic mean of 74.1. A product of over 999 isn't given as a value, since it is only rough, and the k-mesh's noise can make it far too low.", "The mean plasma frequency is 0.99 eV for the majority spin and 0.41 eV for the minority spin, which add in squares. In these sums the two spins have 0.47 and 0.07 states per eV and atom, with root-mean-square velocities of 1.43 and 1.57 × 10⁵ m/s. With one relaxation time, the current's spin polarisation is 71%, in favour of the majority spin.", "A plasma frequency under 0.2 eV may be mostly the k-mesh's noise.", "The remaining notes are on the crystal's structure and ground state.", "The magnetic order is undecided, since the lowest states are too close to rank with confidence.", "Spin–orbit coupling takes the ground state's density of states at the Fermi level from 0.55 to 0.78 per eV per atom. So large a change may come from a sharp peak, and is then unreliable."]}, "run_times": {"this_property": ["r²SCAN single point with band energies, 5 runs (16 atoms, 240 k-points, spin-polarised): from 6.6 min (bands at 320 k-points) to 8.7 min (bands at 258 k-points) on 16 vCPUs, summing to 39 min.", "BoltzTraP2, band interpolation and Boltzmann transport, 3 runs (16 atoms, 19 bands): from 3 s (50 irreducible k-points) to 3 s (258 irreducible k-points) on 4 vCPUs, summing to 9 s.", "Together these used 10 vCPU-hours."]}}